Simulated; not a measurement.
{"formula": "Cu3MgCr8Se16", "space_group": "R3m", "property": "magnetic moments under pressure", "method": {"name": "r²SCAN, from cells of slightly less and more volume with the shape and atoms relaxed, at 0 K", "program": "dft", "known_error": "In our tests of r²SCAN on three strongly magnetic metals, the net moment's fall with pressure was within 12% of the measured one in two of them, but three times too small in YFe₂, and in 29 crystals whose d ln m/d ln V was 1 or more, another meta-GGA found no magnetic order in half, and typically differed by a factor of two in the rest."}, "notes": ["The remaining notes are on the crystal's structure and ground state.", "Without a U, r²SCAN can turn an insulating sulfide or selenide with moments into a metal, as r²SCAN did GaV₄S₈ in our tests, though most such metals had no gap in HSE06 either.", "r²SCAN can give a metal moments that are too large, or that the real one lacks, and can choose the wrong order."], "values": {"log_moment_slope_with_log_volume": 0.56, "hydrostatic_bulk_modulus_GPa": 77.3}, "structure": {"cell": {"a": 7.402, "c": 36.234}, "sites": [["Cu", "3a", 0, 0, 0], ["Cu", "3a", 0, 0, 0.1248], ["Cu", "3a", 0, 0, 0.5003], ["Mg", "3a", 0, 0, 0.6257], ["Cr", "3a", 0, 0, 0.3132], ["Cr", "3a", 0, 0, 0.8121], ["Cr", "9b", 0.1652, 0.8348, 0.3973], ["Cr", "9b", 0.1658, 0.8342, 0.8942], ["Se", "3a", 0, 0, 0.1901], ["Se", "3a", 0, 0, 0.4346], ["Se", "3a", 0, 0, 0.6949], ["Se", "3a", 0, 0, 0.9332], ["Se", "9b", 0.1506, 0.8494, 0.2681], ["Se", "9b", 0.1577, 0.8423, 0.7701], ["Se", "9b", 0.1768, 0.8232, 0.0227], ["Se", "9b", 0.1763, 0.8237, 0.5213]], "relaxed_in": "r²SCAN", "starting_structure": "a guess, made by putting other elements into another crystal's structure, and relaxing or resizing it with learned potentials"}, "ground_state": {"method": "r²SCAN", "program": "dft", "energy_above_hull_meV_per_atom": 9, "magnetic_order": "ferromagnetic"}, "notes_on_the_results": {"notes": ["With 2% less and more volume (steps of 0.02 in ln V), and the shape and atoms relaxed, in the same magnetic order, the pressure changes by +1.62 and −1.47 GPa, which is a bulk modulus of 77.3 GPa. Each 1% of volume changes a by 0.33% and c by 0.34%.", "The integral of the spin density's size, which is 1.06 μB per atom, changes by −1.12% when squeezed and by +1.13% when stretched, so d ln m/d ln V is 0.56. The net moment changes by −0.018 and +0.015 μB per formula unit.", "The remaining notes are on the crystal's structure and ground state.", "The ground state's Fermi level lies about 0.5 eV below a gap of about 0.6 eV, with 3 holes between them for every 28 atoms."]}, "run_times": {"this_property": ["r²SCAN relaxation in a fixed cell, 5 runs (28 atoms, 196 k-points, spin-polarised): from 97 s (3 steps) to 3.3 min (4 steps) on 16 vCPUs, summing to 13 min."]}}